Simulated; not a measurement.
{"material": "amorphous SiO₂/largely crystalline HfO₂ with an oxide layer of 75% Al and 25% Ti", "family": "dipole layers between amorphous silica and largely crystalline hafnia", "design": {"dopant": "Al", "codopant": "Ti", "share": 25}, "added_cations_1e14_per_cm2": {"Al": 5.44, "Ti": 1.81}, "method": "Learned potentials made this structure. NEP89 quenched the two films, and PET-MAD relaxed them, and then, with every mass set to 25 u, melted the middle of the stack at 5000 K, held it at 3200 K for 4.5 ps, cooled it to 1400 K in 9 ps and then to 100 K, and relaxed it. r²SCAN at 500 eV (PAW, Γ point, dipole correction) then relaxed it for up to 12 steps, towards 0.12 eV/Å. Atoms tagged 0 stayed where the potentials put them, and those tagged 2 moved as one body. The undoped stacks' and crystalline oxides' values were calculated beforehand in the DFT code, with the same PAW files. A threshold shift is the vacuum step of a blank, which is the same stack with a layer of HfO₂, less this stack's.", "check_against_measurements": "This method missed its check: for six elements, differences between mean shifts were 0.32 V off, where 0.25 was allowed and predicting no change gives 0.44. That supports a large change's direction, and not its size. The other quantities are unchecked. Measured with Al alone, in other stacks: +40 mV for each 10¹⁴/cm² (Suarez-Segovia et al., IEEE Electron Device Letters), and +0.12 V for 0.56 nm of its oxide (Zheng et al., IEEE Transactions on Electron Devices, 2022). Measured with Ti alone, in other stacks: about +0.25 V for 1 nm of its oxide (Maeng et al., Applied Physics Letters 96, 082905, 2010).", "limits": "There is no silicon channel, gate metal or fixed charge, and the layer was put at the interface by hand. The potentials have no explicit long-range electrostatics. PET-MAD's energies favour large dipoles more than r²SCAN's do, so it probably exaggerates differences between layers. The slab's free faces can set its gap. The melt's height is fixed by an assumed volume for each oxide, which the added thickness mostly repeats.", "note": "This is one small glass. Its step scatters from glass to glass by 0.6 to 1.2 V, depending on the layer, so only the mean of many is a prediction. A state's shares are as the DFT code divides it among the atoms, and another division would give other shares.", "zero_of_the_shifts": "The blank only adds HfO₂ to HfO₂, which should shift nothing, yet its vacuum step lies 0.26 ± 0.05 V from that of the stack with no layer, for an unknown cause. So the zero of these shifts is unsure by about that much, and those from the blank were mostly more negative than the measured ones.", "threshold_shift_of_all_cells_V": {"mean": 0.167, "standard_error": 0.069, "cells": 128, "mean_from_the_stack_with_no_layer": 0.431}, "r2SCAN": {"vacuum_step_hafnia_less_silica_eV": -3.041, "slab_gap_eV": 2.17, "highest_filled_state_shares": {"O": 0.96, "Si": 0.02, "Hf": 0.0, "Ti": 0.0, "Al": 0.02}, "lowest_empty_state_shares": {"O": 0.21, "Si": 0.0, "Hf": 0.06, "Ti": 0.73, "Al": 0.0}, "threshold_shift_V": 1.497, "largest_force_left_eV_per_angstrom": 0.073, "dopants": {"Al": {"effective_coordination_number": 4.24, "oxygen_bond_angstrom": 1.802, "share_of_its_oxygens_on_Si": 0.43, "share_of_its_oxygens_on_Hf": 0.57}, "Ti": {"effective_coordination_number": 4.55, "oxygen_bond_angstrom": 1.908, "share_of_its_oxygens_on_Si": 0.09, "share_of_its_oxygens_on_Hf": 0.73}}, "Si_O_Si_bridges": 39, "oxygens_on_one_Si": 18, "O_O_bonds": 0}, "structure_from_the_learned_potentials": {"cell_angstrom": [10.5, 10.5, 29.0], "elements": "O Si Si Si O O O Si O O O O O O O Si O O Si Si O O Si O O Si O O Si O Si O Si O Si O O O Si O O O O O Si Si O O O Si O O O O Si O O Si O O O O O Si O Si O Si Si Si O O O O O Hf O Hf O O Hf Hf Hf Hf Hf O O O Hf O O O O Hf O Hf O O O O O O O O O O O O O Hf O Hf Hf O Hf Hf O O O O Hf Hf O O O Hf O O Hf O Hf Hf Hf O O O Hf O O O O Hf O O Ti Al Al O O Al O O Al O O O Al O O Al Ti O O O O", "tags": "111010100110101011000100100011101000011111101111011010101000010100111010111121111111212121222221221212221222122122211111211122211122221122122121111111111111111111111", "positions_angstrom": [[1.635, 2.858, 16.363], [6.75, 9.422, 10.69], [4.262, 7.303, 13.258], [6.634, 8.382, 7.672], [9.184, 1.463, 12.365], [3.826, 2.789, 8.987], [7.021, 8.149, 11.721], [9.465, 2.589, 8.44], [0.504, 2.255, 7.976], [5.893, 6.716, 13.72], [1.584, 7.26, 10.3], [0.215, 10.23, 7.933], [5.359, 10.148, 11.065], [9.564, 5.928, 6.252], [7.912, 10.426, 11.006], [0.152, 10.073, 6.298], [9.511, 4.037, 12.24], [7.325, 3.116, 11.055], [8.408, 1.641, 6.003], [4.251, 2.934, 7.447], [5.741, 6.997, 7.674], [2.924, 10.12, 11.885], [5.97, 5.375, 7.595], [7.142, 5.053, 6.531], [6.831, 5.609, 11.474], [5.689, 0.572, 6.265], [8.088, 7.968, 7.129], [10.138, 7.206, 8.563], [2.108, 0.978, 11.544], [2.833, 5.229, 17.702], [6.382, 4.352, 10.598], [8.391, 1.663, 7.638], [3.525, 3.403, 10.458], [6.766, 9.087, 9.114], [2.854, 0.858, 6.311], [1.548, 0.157, 5.639], [4.211, 0.313, 5.595], [1.259, 0.801, 10.164], [0.015, 7.493, 10.12], [6.645, 8.623, 17.521], [3.21, 2.12, 11.366], [9.811, 9.864, 13.687], [4.904, 3.987, 11.036], [4.683, 4.481, 7.148], [7.13, 6.757, 12.512], [4.45, 10.188, 12.387], [3.806, 6.532, 11.961], [9.523, 2.438, 10.023], [3.076, 2.492, 6.386], [8.855, 2.769, 11.444], [9.677, 6.25, 10.821], [6.43, 4.784, 9.031], [10.08, 8.846, 10.891], [9.149, 4.119, 8.043], [7.127, 4.371, 16.628], [2.651, 0.53, 7.921], [4.741, 8.831, 13.205], [9.586, 7.378, 7.029], [9.504, 0.503, 5.604], [8.792, 3.213, 5.604], [6.974, 1.133, 5.414], [2.377, 4.501, 10.563], [6.045, 9.573, 6.759], [4.746, 0.7, 15.084], [5.433, 1.809, 7.302], [8.686, 4.574, 6.549], [1.254, 1.304, 12.833], [7.223, 9.643, 16.33], [9.801, 5.633, 12.294], [1.196, 0.878, 8.555], [5.689, 4.875, 16.024], [10.424, 8.464, 6.132], [8.365, 10.286, 19.717], [2.849, 4.844, 14.712], [1.027, 9.958, 16.291], [10.006, 8.958, 15.657], [10.174, 1.199, 21.771], [3.345, 4.209, 19.52], [4.792, 7.877, 19.846], [8.405, 2.572, 19.955], [4.724, 1.273, 18.397], [10.043, 9.092, 19.416], [10.345, 4.151, 19.503], [6.606, 9.295, 19.452], [6.674, 4.978, 23.159], [6.15, 0.004, 15.528], [4.926, 8.93, 23.524], [0.238, 4.909, 15.024], [4.926, 7.562, 22.053], [2.65, 7.933, 17.926], [3.17, 3.728, 21.573], [6.674, 6.446, 21.765], [10.178, 3.727, 21.576], [10.174, 4.977, 23.162], [3.172, 1.198, 21.768], [2.671, 8.549, 15.961], [4.921, 3.681, 23.524], [1.427, 8.927, 23.525], [4.838, 10.258, 19.756], [10.173, 6.446, 21.769], [10.496, 5.807, 18.196], [1.426, 3.68, 23.536], [1.423, 0.87, 23.586], [8.424, 0.873, 23.585], [10.46, 0.41, 18.642], [8.42, 6.125, 23.583], [6.681, 3.726, 21.576], [4.925, 0.871, 23.578], [8.309, 3.909, 15.709], [4.925, 2.312, 22.052], [6.682, 8.975, 21.57], [6.251, 6.97, 15.875], [1.423, 7.562, 22.05], [1.423, 6.123, 23.583], [8.425, 7.564, 22.051], [8.563, 1.332, 18.352], [7.754, 8.386, 15.367], [8.491, 5.148, 19.543], [1.356, 2.613, 19.77], [9.997, 2.9, 17.848], [10.174, 10.224, 23.156], [1.484, 1.577, 17.932], [8.6, 10.454, 16.63], [0.898, 5.957, 12.71], [3.176, 6.447, 21.769], [6.676, 10.227, 23.155], [10.176, 8.976, 21.569], [8.389, 7.745, 19.82], [6.75, 4.134, 19.618], [6.918, 3.246, 17.801], [1.423, 2.314, 22.06], [8.426, 2.316, 22.058], [3.173, 10.223, 23.155], [8.429, 3.681, 23.534], [1.626, 5.256, 19.921], [2.956, 7.321, 14.239], [3.173, 4.976, 23.16], [6.678, 1.198, 21.765], [1.365, 8.011, 19.896], [4.926, 6.124, 23.586], [8.428, 8.93, 23.526], [3.425, 3.896, 16.223], [3.173, 8.975, 21.568], [4.593, 2.023, 16.049], [10.191, 3.504, 15.881], [1.669, 6.467, 18.528], [10.31, 1.108, 13.683], [8.601, 6.424, 13.177], [9.64, 8.141, 17.668], [9.306, 10.016, 11.896], [7.546, 5.92, 17.263], [3.539, 10.228, 15.482], [8.854, 6.583, 18.389], [5.084, 5.142, 19.486], [4.586, 7.718, 16.125], [6.616, 0.608, 18.185], [1.521, 6.009, 14.441], [4.777, 0.884, 13.468], [5.075, 2.554, 19.927], [2.251, 6.054, 11.306], [3.35, 8.919, 19.504], [2.914, 0.163, 18.408], [0.864, 7.498, 15.384], [10.0, 1.938, 15.11], [3.348, 2.749, 18.133]]}, "structure_after_r2SCAN": {"cell_angstrom": [10.5, 10.5, 29.0], "elements": "O Si Si Si O O O Si O O O O O O O Si O O Si Si O O Si O O Si O O Si O Si O Si O Si O O O Si O O O O O Si Si O O O Si O O O O Si O O Si O O O O O Si O Si O Si Si Si O O O O O Hf O Hf O O Hf Hf Hf Hf Hf O O O Hf O O O O Hf O Hf O O O O O O O O O O O O O Hf O Hf Hf O Hf Hf O O O O Hf Hf O O O Hf O O Hf O Hf Hf Hf O O O Hf O O O O Hf O O Ti Al Al O O Al O O Al O O O Al O O Al Ti O O O O", "tags": "111010100110101011000100100011101000011111101111011010101000010100111010111121111111212121222221221212221222122122211111211122211122221122122121111111111111111111111", "positions_angstrom": [[1.561, 2.795, 16.279], [6.713, 9.425, 10.675], [4.229, 7.283, 13.205], [6.634, 8.382, 7.672], [9.168, 1.464, 12.35], [3.826, 2.789, 8.987], [6.988, 8.158, 11.719], [9.465, 2.589, 8.44], [0.504, 2.255, 7.976], [5.848, 6.701, 13.68], [1.553, 7.292, 10.313], [0.215, 10.23, 7.933], [5.296, 10.114, 11.026], [9.564, 5.928, 6.252], [7.84, 10.457, 11.026], [0.152, 10.073, 6.298], [9.475, 4.04, 12.227], [7.287, 3.111, 11.063], [8.408, 1.641, 6.003], [4.251, 2.934, 7.447], [5.741, 6.997, 7.674], [2.863, 10.118, 11.879], [5.97, 5.375, 7.595], [7.142, 5.053, 6.531], [6.81, 5.608, 11.457], [5.689, 0.572, 6.265], [8.088, 7.968, 7.129], [10.138, 7.206, 8.563], [2.076, 0.995, 11.544], [2.766, 5.125, 17.648], [6.351, 4.348, 10.587], [8.391, 1.663, 7.638], [3.502, 3.406, 10.444], [6.766, 9.087, 9.114], [2.854, 0.858, 6.311], [1.548, 0.157, 5.639], [4.211, 0.313, 5.595], [1.23, 0.81, 10.169], [-0.013, 7.513, 10.107], [6.593, 8.553, 17.425], [3.184, 2.129, 11.365], [9.78, 9.851, 13.644], [4.87, 4.005, 11.036], [4.683, 4.481, 7.148], [7.107, 6.759, 12.482], [4.396, 10.163, 12.344], [3.774, 6.526, 11.907], [9.501, 2.435, 10.024], [3.076, 2.492, 6.386], [8.82, 2.77, 11.43], [9.644, 6.263, 10.798], [6.43, 4.784, 9.031], [10.024, 8.861, 10.867], [9.149, 4.119, 8.043], [7.044, 4.309, 16.547], [2.651, 0.53, 7.921], [4.686, 8.818, 13.185], [9.586, 7.378, 7.029], [9.504, 0.503, 5.604], [8.792, 3.213, 5.604], [6.974, 1.133, 5.414], [2.341, 4.494, 10.53], [6.045, 9.573, 6.759], [4.72, 0.662, 15.03], [5.433, 1.809, 7.302], [8.686, 4.574, 6.549], [1.247, 1.33, 12.855], [7.184, 9.562, 16.23], [9.765, 5.632, 12.257], [1.196, 0.878, 8.555], [5.613, 4.821, 15.941], [10.424, 8.464, 6.132], [8.296, 10.16, 19.64], [2.806, 4.812, 14.655], [0.97, 9.938, 16.232], [9.962, 8.91, 15.566], [10.088, 1.049, 21.676], [3.255, 4.062, 19.432], [4.722, 7.752, 19.76], [8.309, 2.454, 19.873], [4.636, 1.16, 18.296], [9.972, 8.974, 19.322], [10.272, 4.024, 19.419], [6.534, 9.192, 19.363], [6.588, 4.828, 23.064], [6.13, -0.037, 15.455], [4.839, 8.78, 23.429], [0.21, 4.872, 14.984], [4.84, 7.412, 21.958], [2.563, 7.833, 17.852], [3.084, 3.578, 21.478], [6.588, 6.296, 21.67], [10.091, 3.578, 21.481], [10.088, 4.827, 23.067], [3.086, 1.049, 21.673], [2.632, 8.501, 15.899], [4.835, 3.531, 23.429], [1.341, 8.777, 23.43], [4.757, 10.128, 19.65], [10.087, 6.297, 21.674], [10.419, 5.684, 18.105], [1.34, 3.53, 23.441], [1.337, 0.72, 23.491], [8.338, 0.723, 23.49], [10.39, 0.3, 18.59], [8.334, 5.975, 23.488], [6.595, 3.576, 21.481], [4.839, 0.721, 23.483], [8.254, 3.896, 15.643], [4.838, 2.162, 21.957], [6.595, 8.825, 21.475], [6.178, 6.908, 15.823], [1.337, 7.412, 21.956], [1.337, 5.974, 23.488], [8.339, 7.414, 21.956], [8.498, 1.211, 18.282], [7.714, 8.313, 15.276], [8.424, 5.035, 19.481], [1.28, 2.482, 19.682], [9.93, 2.784, 17.773], [10.088, 10.074, 23.061], [1.393, 1.439, 17.79], [8.547, 10.371, 16.572], [0.864, 5.937, 12.67], [3.09, 6.298, 21.674], [6.59, 10.077, 23.06], [10.09, 8.826, 21.474], [8.322, 7.619, 19.734], [6.679, 4.028, 19.529], [6.828, 3.17, 17.703], [1.337, 2.165, 21.965], [8.34, 2.166, 21.963], [3.087, 10.073, 23.06], [8.343, 3.532, 23.44], [1.54, 5.124, 19.848], [2.918, 7.29, 14.188], [3.087, 4.826, 23.065], [6.592, 1.048, 21.67], [1.275, 7.852, 19.81], [4.84, 5.974, 23.491], [8.341, 8.78, 23.431], [3.356, 3.818, 16.134], [3.087, 8.825, 21.473], [4.574, 1.991, 15.978], [10.126, 3.47, 15.827], [1.59, 6.346, 18.457], [10.284, 1.099, 13.659], [8.576, 6.424, 13.156], [9.565, 8.04, 17.586], [9.261, 10.038, 11.853], [7.452, 5.84, 17.222], [3.531, 10.198, 15.512], [8.79, 6.471, 18.314], [4.995, 5.007, 19.44], [4.518, 7.652, 16.093], [6.544, 0.522, 18.146], [1.484, 5.976, 14.379], [4.724, 0.86, 13.426], [4.977, 2.42, 19.838], [2.216, 6.047, 11.259], [3.276, 8.804, 19.415], [2.816, 0.05, 18.359], [0.821, 7.461, 15.326], [9.91, 1.882, 15.099], [3.254, 2.618, 18.032]]}, "run_times": ["melt and quench of 2 cells with the learned potential PET-MAD, 64 runs (165 atoms): 2,324 to 6,083 s each on 4 vCPUs (AMD EPYC, Intel Xeon).", "r²SCAN relaxation, 128 runs (165 atoms): 109 to 715 s each on 16 vCPUs (AMD EPYC, Intel Xeon).", "HSE06 single point, 4 runs (165 atoms): 461 to 932 s each on 16 vCPUs (AMD EPYC, Intel Xeon)."]}